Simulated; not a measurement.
{"subject": "3C-SiC with P on 6.25% of the C sites (3.0×10²¹ cm⁻³)", "series": ["Dopants on 6.25% of the C sites of 3C-SiC (3.0×10²¹ cm⁻³)", "P on C in 3C-SiC"], "host": {"name": "3C-SiC", "space_group": "F-43m", "conventional_vectors_ang": {"a": [4.357, 0.0, 0.0], "b": [0.0, 0.0, 4.357], "c": [0.0, -4.357, 0.0]}, "about": "Its lattice was relaxed beforehand in our DFT code, with r²SCAN.", "conduction_edge_at": "X", "valence_edge_at": "Γ"}, "cell": {"about": "One neutral dopant in a periodic cell with the undoped lattice, so the dopants form an ordered array, all of them substitutional, with no pairs, clusters or compensating defects. It doesn't show whether so much can be dissolved, or how much of it would be active in a real sample. In particular, one neutral dopant can't form a negative DX centre by taking another's electron.", "formula": "Si16C15P", "nearest_dopants_apart_ang": 7.5, "vectors_ang": [[-4.357, 4.357, 4.357], [4.357, -4.357, 4.357], [4.357, 4.357, -4.357]]}, "structure": {"method": "r²SCAN in VASP 6.6.1 (our patched build), on a k-mesh of 4×4×4, shifted off Γ, with our own optimiser. PBEsol first relaxed 6 starts with no symmetry in a cell of 64 atoms: the dopant on its site, with its neighbours moved out or in, with a bond broken in either of two ways, and shaken. r²SCAN then relaxed the lowest few there, each with the symmetry that it nearly had, and the best once more with no symmetry and a bond stretched. The lowest, and up to three others that might be lower at this concentration, were then relaxed in this cell. A form with less symmetry is taken only if it's lower by about 0.03 eV. In r²SCAN, a dopant whose valence differs from the replaced atom's began with a moment, and unless one is given lost it, or was lower without it. A hybrid's own relaxation, which wasn't run, might trap a carrier that this leaves free. On a k-mesh of 6×6×6, shifted off Γ, the best form's forces were large, so it was relaxed again there.", "site": "C site, beside 4 Si", "point_group": "-43m", "keeps_the_site's_symmetry": true, "dopant's_move_ang": 0.0, "bonds_ang": ["Si 2.144", "Si 2.144", "Si 2.144", "Si 2.144"], "the_replaced_atom's_bonds_ang": ["Si 1.887", "Si 1.887", "Si 1.887", "Si 1.887"], "atoms_near_the_dopant_ang": ["P 0.000 0.000 0.000", "Si -1.238 1.238 1.238", "Si -1.238 -1.238 -1.238", "Si 1.238 1.238 -1.238", "Si 1.238 -1.238 1.238", "C -0.002 -2.209 2.210", "C -0.002 2.210 -2.209", "C -2.210 -0.002 2.210", "C 2.210 2.210 0.002", "C 2.210 0.002 2.210", "C -2.210 2.210 -0.002", "C 0.002 2.210 2.210", "C 0.002 -2.209 -2.209", "C 2.209 -0.002 -2.209", "C 2.209 -2.209 -0.002", "C -2.210 0.002 -2.209", "C -2.210 -2.209 0.002", "Si -1.072 -1.072 3.270", "Si 3.270 1.072 1.072", "Si -1.072 3.270 -1.072", "Si 1.072 -3.270 -1.072", "Si 1.072 3.270 1.072", "Si 1.072 1.072 3.270", "Si 1.072 -1.072 -3.270", "Si -1.072 -3.270 1.072", "Si 3.270 -1.072 -1.072", "Si -1.072 1.072 -3.270", "Si -3.270 1.072 -1.072", "Si -3.270 -1.072 1.072"]}, "lattice_strain": {"method": "r²SCAN in VASP 6.6.1 (our patched build): the doped cell's stress, less the undoped cell's and corrected for the plane waves' cutoff and the forces left on its atoms, over the host's stiffness. This is the strain that would free the cell, to first order, averaged over the dopant's orientations. It includes the free carriers' own effect. The bands below are at the undoped lattice, and the gap's further change is the undoped host's under this strain, in r²SCAN.", "known_error": "Against measured lattices, for 17 dopants in Si, Ge, diamond, GaAs, GaSb and two oxides, the median error in the strain over the dopants' density was 0.25 Å³, or 9%, with every sign right, which passed our check. In those oxides, Nb's in SrTiO₃ was 1% too large, and Sn's in In₂O₃ 37% too small. It has no layered host.", "mean_linear_strain_percent": 1.19, "linear_strain_over_the_dopants'_density_ang3": 3.94, "gap's_further_change_eV": 0.023}, "bands": {"method": "Each method is a self-consistent run in VASP 6.6.1 (our patched build) on the structure above, with a Gaussian smearing of 0.08 eV and no spin–orbit coupling. Our own script unfolds its orbitals by projecting them on the host's Bloch states. A doped cell's band edge is where most of the weight of the host's edge state has gone, so the dopant's own states may lie in the gap beyond it. Where the dopant splits degenerate states, an edge or valley is the mean of those that fold onto one k-point of the cell. Changes are from the same cell with no dopant, and an edge's own shift is against the mean potential at the cores of the host's atoms beyond the dopant's neighbours. A share on an atom is that of the weight within all the atoms' spheres. Carriers count as free where over half of their orbital (or 35%, if that gives a whole number of them) lies on the host's few states nearest the edge, or nearly all on its nearest dozen, and the edge itself holds some. Two filled orbitals that share one such state evenly count as one. The plane waves reach 430 eV, with the PAW files C_GW, P_GW and Si_GW. The undoped host's Fermi surface for that many carriers comes from fine k-meshes of its primitive cell, in the same method, at 0 K, and gives the rigid bands' values. The unfolded band's shift and slope at 2 pairs of k-points then give the values with the dopant, and those with the same carriers in a uniform background in its place. Those points lie away from the array's Bragg planes, on HSE06's surface for the nearest of 0.5, 1, 2 or 3 carriers in the cell. An ordered array also slows an orbital just by mixing in the host's states that it folds nearby, as a random alloy wouldn't. So the slope is divided by that which the same mixture of up to 14 of the nearest would have in the rigid bands. The Fermi level and the edges keep the array's repulsion between those states, except among nearly level ones, whose mean is taken. The optical mass is ne²/ε₀ωp², with ωp unscreened, so a measured plasma edge lies lower by about √ε∞. It has no enhancement by phonons. None of these functionals has the carriers' dynamical screening, which narrows a real doped crystal's gap, and only the hybrid has part of their exchange. The array folds host states near the conduction edge onto each other, and the dopant's self-consistent potential mixes them. The scattering potential is the root-mean-square matrix element between those that first become nearly level, about 0.00 eV from the edge and 1.44 Å⁻¹ apart, times the cell's volume. Where a second band is nearly level at the same wavevector, the mean includes the element with it too, which may be zero by symmetry. In the Born approximation the rate of scattering between them goes as its square. It isn't a mobility, and says nothing of scattering between other states. It's left out where the dopant mixes them strongly with further levels.", "known_error": "The masses missed our check against measured plasma energies: for 10 pairs of host and dopant, HSE06's median error was 32%, and the meta-GGAs' 19 to 34%. In HSE06, Mo in In₂O₃ got no mass, and counts as a miss. P in Ge was within 1%, Sn in In₂O₃ about 10% too light, C in GaAs 45% too heavy, and Nb in SrTiO₃ 65% too light. Two labs' masses for Al in ZnO themselves differ by a factor of 1.8. The rise of the absorption edge, or of the Fermi level over the valence edge, missed our check: for 10 donors in oxides and GaN, HSE06's was always above the measured one, by a median of 0.24 eV, or 82%, and the meta-GGAs' by 0.23 to 0.29 eV. It had the right order in 39 of the 41 pairs of one lab's samples that differ by over 0.05 eV. The gap's narrowing by carriers missed our check: for Si in β-Ga₂O₃ and Zn in GaAs, HSE06 gave only about 12% of that inferred from measurements, and the meta-GGAs about 5%. In our tests on F in ZnO and Al in Si, a cutoff of 620 eV with finer grids moved the meta-GGAs' change of gap, Fermi level and mass by at most 1%. For Al in 54 atoms of Si, a finer k-mesh moved HSE06's by 3%, 1% and under 1%. The array's shape matters. For 147 dopants in two shapes of cell, scaled to one concentration, r²SCAN's change of gap differed by a median of 0.012 eV (28% of it), and for one in ten by over 0.04 eV, or more than its own size. Between two shapes of cell, for 120 donors and acceptors in r²SCAN, the dopant's effect on the Fermi level differed by a median of 0.006 eV (2% of its depth), and for one in ten by over 0.04 eV (9%). Its effect on the mass differed by under 4% of the mass for nine in ten.", "HSE06, a screened hybrid": {"k_mesh": "3×3×3, through Γ", "spin": "It was run without spin.", "outcome": "Each dopant gives 1 free electron to the host's conduction band, or 3.0×10²¹ cm⁻³.", "undoped_gap_eV": 2.223, "gap_change_eV": -0.294, "conduction_edge": {"shift_eV": -0.285, "weight_kept_percent": 99, "on_the_dopant_percent": 5.3, "split_between": [{"shift_eV": -0.746, "weight_percent": 32}, {"shift_eV": -0.06, "weight_percent": 66}]}, "valence_edge": {"shift_eV": 0.008, "weight_kept_percent": 94, "on_the_dopant_percent": 9.8}, "free_electrons": {"undoped_in_a_uniform_background": {"gap_change_eV": -0.108, "optical_mass_in_electron_masses": 0.391, "unscreened_plasma_energy_eV": 3.26}, "undoped_with_rigid_bands": {"optical_mass_in_electron_masses": 0.402, "unscreened_plasma_energy_eV": 3.22, "states_at_the_fermi_level_per_eV_cm3": 5.4e+21}}, "band_at_the_fermi_surface": {"slope_over_the_undoped_band's": 1.04, "at_each_pair_of_k_points": [1.03, 1.05], "with_only_the_seven_nearest_put_down_to_the_array": 1.04, "with_the_array's_own_slowing": 1.06, "weight_kept_percent": 89, "on_the_dopant_percent": 5.4, "mostly_in_its_shell": "s", "on_the_replaced_atom_when_undoped_percent": 1.5}, "scattering_potential_for_electrons_eV_ang3": 75.0, "notes": ["The dopant's effect on the Fermi level's depth is uncertain. Against the uniform background it's -0.09 eV by the sampled k-points, but -0.27 eV by the two cells' own k-meshes, of a depth of 0.93 eV."]}, "r²SCAN, a meta-GGA": {"k_mesh": "6×6×6, shifted off Γ", "spin": "It was run without spin.", "outcome": "Each dopant gives 1 free electron to the host's conduction band, or 3.0×10²¹ cm⁻³.", "undoped_gap_eV": 1.72, "gap_change_eV": -0.211, "conduction_edge": {"shift_eV": -0.204, "weight_kept_percent": 99, "on_the_dopant_percent": 5.3, "split_between": [{"shift_eV": -0.596, "weight_percent": 32}, {"shift_eV": -0.013, "weight_percent": 66}]}, "valence_edge": {"shift_eV": 0.007, "weight_kept_percent": 94, "on_the_dopant_percent": 9.6}, "free_electrons": {"undoped_in_a_uniform_background": {"gap_change_eV": -0.027, "optical_mass_in_electron_masses": 0.411, "unscreened_plasma_energy_eV": 3.18}, "undoped_with_rigid_bands": {"optical_mass_in_electron_masses": 0.412, "unscreened_plasma_energy_eV": 3.18, "states_at_the_fermi_level_per_eV_cm3": 5.6e+21}, "rigid_bands'_change_with_spin_orbit_coupling": {"fermi_level's_depth_eV": 0.0, "optical_mass_percent": 0}}, "band_at_the_fermi_surface": {"slope_over_the_undoped_band's": 1.0, "at_each_pair_of_k_points": [0.99, 1.01], "with_only_the_seven_nearest_put_down_to_the_array": 1.0, "with_the_array's_own_slowing": 1.02, "weight_kept_percent": 90, "on_the_dopant_percent": 5.3, "mostly_in_its_shell": "s", "on_the_replaced_atom_when_undoped_percent": 1.5}, "scattering_potential_for_electrons_eV_ang3": 64.0, "notes": ["The dopant's effect on the Fermi level's depth is uncertain. Against the uniform background it's -0.08 eV by the sampled k-points, but -0.03 eV by the two cells' own k-meshes, of a depth of 0.88 eV."]}, "TASK, a meta-GGA made for band gaps": {"k_mesh": "6×6×6, shifted off Γ", "spin": "It was run without spin.", "outcome": "Each dopant gives 1 free electron to the host's conduction band, or 3.0×10²¹ cm⁻³.", "undoped_gap_eV": 1.99, "gap_change_eV": -0.285, "conduction_edge": {"shift_eV": -0.266, "weight_kept_percent": 99, "on_the_dopant_percent": 5.6, "split_between": [{"shift_eV": -0.715, "weight_percent": 32}, {"shift_eV": -0.047, "weight_percent": 66}]}, "valence_edge": {"shift_eV": 0.019, "weight_kept_percent": 94, "on_the_dopant_percent": 9.9}, "free_electrons": {"undoped_in_a_uniform_background": {"gap_change_eV": -0.087, "optical_mass_in_electron_masses": 0.381, "unscreened_plasma_energy_eV": 3.31}, "undoped_with_rigid_bands": {"optical_mass_in_electron_masses": 0.385, "unscreened_plasma_energy_eV": 3.29, "states_at_the_fermi_level_per_eV_cm3": 5.2e+21}}, "band_at_the_fermi_surface": {"slope_over_the_undoped_band's": 1.01, "at_each_pair_of_k_points": [0.99, 1.02], "with_only_the_seven_nearest_put_down_to_the_array": 1.01, "with_the_array's_own_slowing": 1.03, "weight_kept_percent": 88, "on_the_dopant_percent": 5.4, "mostly_in_its_shell": "s", "on_the_replaced_atom_when_undoped_percent": 1.6}, "scattering_potential_for_electrons_eV_ang3": 73.0, "notes": ["The dopant's effect on the Fermi level's depth is uncertain. Against the uniform background it's -0.10 eV by the sampled k-points, but -0.03 eV by the two cells' own k-meshes, of a depth of 0.94 eV."]}, "LAK, a meta-GGA made for gaps and bonding": {"k_mesh": "6×6×6, shifted off Γ", "spin": "It was run without spin.", "outcome": "Each dopant gives 1 free electron to the host's conduction band, or 3.0×10²¹ cm⁻³.", "undoped_gap_eV": 2.134, "gap_change_eV": -0.299, "conduction_edge": {"shift_eV": -0.288, "weight_kept_percent": 99, "on_the_dopant_percent": 5.5, "split_between": [{"shift_eV": -0.771, "weight_percent": 32}, {"shift_eV": -0.052, "weight_percent": 66}]}, "valence_edge": {"shift_eV": 0.011, "weight_kept_percent": 94, "on_the_dopant_percent": 9.5}, "free_electrons": {"undoped_in_a_uniform_background": {"gap_change_eV": -0.103, "optical_mass_in_electron_masses": 0.413, "unscreened_plasma_energy_eV": 3.18}, "undoped_with_rigid_bands": {"optical_mass_in_electron_masses": 0.418, "unscreened_plasma_energy_eV": 3.16, "states_at_the_fermi_level_per_eV_cm3": 5.6e+21}}, "band_at_the_fermi_surface": {"slope_over_the_undoped_band's": 1.02, "at_each_pair_of_k_points": [1.01, 1.03], "with_only_the_seven_nearest_put_down_to_the_array": 1.02, "with_the_array's_own_slowing": 1.05, "weight_kept_percent": 86, "on_the_dopant_percent": 5.5, "mostly_in_its_shell": "s", "on_the_replaced_atom_when_undoped_percent": 1.4}, "scattering_potential_for_electrons_eV_ang3": 79.0, "notes": ["The dopant's effect on the Fermi level's depth is uncertain. Against the uniform background it's -0.12 eV by the sampled k-points, but -0.03 eV by the two cells' own k-meshes, of a depth of 0.84 eV."]}}, "run_times": ["PBEsol relaxation of a doped cell in VASP, 6 runs (64 atoms): 121 to 259 s each on 8 vCPUs (AMD EPYC, Intel Xeon).", "r²SCAN relaxation of a doped cell in VASP (64 atoms): 550 s on 16 vCPUs (AMD EPYC).", "r²SCAN relaxation of a doped cell in VASP (64 atoms): 1,619 s on 32 vCPUs (AMD EPYC).", "r²SCAN relaxation of a doped cell in VASP, 2 runs (32 atoms): 301 to 448 s each on 8 vCPUs (AMD EPYC).", "r²SCAN bands of the doped cell in VASP, 2 runs (32 atoms): 245 to 268 s each on 8 vCPUs (AMD EPYC).", "r²SCAN stress of the doped cell in VASP, 2 runs (32 atoms): 364 to 367 s each on 8 vCPUs (AMD EPYC, Intel Xeon).", "r²SCAN stress of the undoped cell in VASP (32 atoms): 257 s on 8 vCPUs (AMD EPYC).", "r²SCAN bands of the undoped cell in VASP (32 atoms): 164 s on 16 vCPUs (AMD EPYC).", "r²SCAN bands of the undoped cell with carriers in a uniform background in VASP (32 atoms): 321 s on 8 vCPUs (AMD EPYC).", "TASK bands of the doped cell in VASP (32 atoms): 238 s on 8 vCPUs (AMD EPYC).", "TASK bands of the undoped cell in VASP (32 atoms): 177 s on 16 vCPUs (AMD EPYC).", "TASK bands of the undoped cell with carriers in a uniform background in VASP (32 atoms): 172 s on 8 vCPUs (AMD EPYC).", "LAK bands of the doped cell in VASP (32 atoms): 234 s on 8 vCPUs (Intel Xeon).", "LAK bands of the undoped cell in VASP (32 atoms): 144 s on 16 vCPUs (AMD EPYC).", "LAK bands of the undoped cell with carriers in a uniform background in VASP (32 atoms): 347 s on 8 vCPUs (AMD EPYC).", "HSE06 bands of the doped cell in VASP (32 atoms): 414 s on 32 vCPUs (AMD EPYC).", "HSE06 bands of the undoped cell in VASP (32 atoms): 540 s on 32 vCPUs (Intel Xeon).", "HSE06 bands of the undoped cell with carriers in a uniform background in VASP (32 atoms): 483 s on 32 vCPUs (AMD EPYC)."]}